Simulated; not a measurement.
{"formula": "ZrTaSi", "space_group": "Pnma", "property": "orbital make-up of the electronic states", "method": {"name": "r²SCAN, with Löwdin's projections of the states", "program": "our DFT code", "known_error": "In our tests on 61 crystals, our DFT code and VASP agreed within 0.05 eV on a centre and 1 point on a share nine times in ten, but another choice of orbitals often changes a share by 10 to 60% of itself, and typically moves a centre by 0.1 eV, or by 0.3 for an early metal's d and 0.7 for a metal's p."}, "notes": ["Our DFT code projects the states on free atoms' orbitals, made orthogonal by Löwdin's method, and our own script averages over energy, so counts and shares are approximate.", "A shell's centre is the mean energy of the middle 80% of its filled states, over all its element's atoms, and its marks are the means around their 10% and 90% points. Its count includes its share of the bonds, so a formally empty shell has one too.", "Energies are from the Fermi level, and states are counted down to −17 eV. A shell may have gaps between its marks, so its centre is a mean and needn't be a level. Weight in a distant band can pull a mark far out, and the centre too.", "Densities of states are of both spins, and are converged to about 5%, except beside narrow peaks and in dips. Those at the Fermi level are averaged over about 0.1 eV, so beside a steep edge they take in its tail.", "The rest of the states lies in shells that aren't named, such as most elements' outer s, or in no orbital, as between the atoms. Most metals' empty p shells aren't projected on, so their neighbours' counts and shares take in part of that weight.", "These states are calculated without spin–orbit coupling, which would split Ta 5d."], "values": {"filled_shells": {"Zr 4d": {"electrons_per_atom": 3.1, "centre_eV": -1.77, "lower_mark_eV": -5.3, "upper_mark_eV": -0.4}, "Ta 5d": {"electrons_per_atom": 4.1, "centre_eV": -1.82, "lower_mark_eV": -5.0, "upper_mark_eV": -0.4}, "Si 3p": {"electrons_per_atom": 3.0, "centre_eV": -2.93, "lower_mark_eV": -4.8, "upper_mark_eV": -1.0}}, "states_at_the_fermi_level_per_eV_per_atom": 0.53, "mean_states_per_eV_per_atom_in_ranges_from_the_fermi_level": {"−1.5 to 0 eV": 1.07, "−0.3 to 0 eV": 0.64, "0 to 0.3 eV": 0.41, "0 to 1.5 eV": 0.35}, "shares_at_the_fermi_level_percent": {"Ta 5d": 46, "Zr 4d": 38, "Si 3p": 8, "the rest": 7}, "states_at_the_fermi_level_per_eV_per_atom_of_its_element": {"Zr 4d": 0.61, "Ta 5d": 0.73, "Si 3p": 0.13}}, "structure": {"cell": {"a": 6.993, "b": 3.636, "c": 8.459}, "sites": [["Zr", "4c", 0.0419, 0.25, 0.1676], ["Ta", "4c", 0.1323, 0.25, 0.56], ["Si", "4c", 0.2558, 0.25, 0.8598]], "relaxed_in": "r²SCAN", "starting_structure": "a calculated one from the Open Quantum Materials Database"}, "ground_state": {"method": "r²SCAN", "program": "our DFT code", "energy_above_hull_meV_per_atom": 0, "magnetic_order": "none"}, "notes_on_the_results": {"notes": ["Within 1.5 eV of the Fermi level the density of states, per eV and atom and averaged over about 0.1 eV, is highest (1.37) at −0.90 eV. It stays above half of that from −1.53 to −0.23 eV, which reaches beyond those 1.5 eV. Within 1.5 eV of the Fermi level it is lowest (0.20) at +0.50 eV.", "The remaining notes are on the crystal's structure and ground state.", "An estimate puts this formula's other structure higher. It rests on a stored DFT result in VASP's r²SCAN+rVV10, shifted by a fit to the scale of our DFT code's r²SCAN. Only the shift depends on a structure that a learned potential relaxed."]}, "run_times": {"this_property": ["Our DFT code, r²SCAN single point with density of states (12 atoms, 250 k-points, 1,440-point k-mesh for the density of states): 31 s on 16 vCPUs (AMD EPYC)."]}}